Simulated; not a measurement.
{"formula": "LaBiCu2O2S2", "space_group": "P4mm", "property": "point defect", "of": {"defect": "N on S's site", "site": ["S", "1a", 0, 0, 0.5071]}, "method": {"name": "r²SCAN supercell at one k-point, searched from several starting structures in PBEsol, corrected for its size, and set against HSE06's band edges", "program": "VASP 6.6.1, with our DFT code for the band edges and the permittivity, and pydefect 0.10.1 for the correction", "known_error": "Twenty-four acceptors' levels were 0.26 eV from measured ones on average, and mostly too deep; formation energies were 0.5 eV off for Schottky and Frenkel pairs, nearly all in halides, and a like calculation of neutral oxygen vacancies was 0.8 eV off."}, "notes": ["Charges from +1 to −1 were calculated, in a supercell of 64 atoms whose images lie 11.1 Å apart. There, at one mean-value k-point, away from Γ, VASP relaxed nine defect structures with PBEsol, and then, with r²SCAN, the best at each charge that the defect held. A relaxation stops, often at its first step in the second functional, once it is predicted to gain under 4 meV more in the first or 8 meV in the second, and that gain is counted. One that runs out of steps may have up to 50 meV left. The size correction (after Kumagai and Oba) uses a static permittivity of 22 to 44 by axis. Of two sites it is on the one that is lowest at a charge of −1, by 0.85 eV in PBEsol. Its other charges were started only there, and on another site its levels may differ.", "N₂ and O₂ are taken as no richer than at 1000 K and 1 bar, and all else is at 0 K.", "The remaining notes are on the crystal's structure and ground state.", "r²SCAN binds monovalent Cu in oxides too weakly against divalent Cu and the metal, by about 0.1 eV for each Cu atom in our test against measurement. So it makes Cu₂O unstable against CuO and Cu, though the real one is stable.", "The ground state's two gaps alone don't show whether spin–orbit coupling has inverted the bands.", "r²SCAN puts Cu's and Ag's filled d levels too high, so such a compound's gap is typically 0.6 to 1.1 eV too narrow, and can close.", "With spin–orbit coupling a gap in r²SCAN is usually too narrow, unless the bands are inverted, so it needn't be nearer the real one than the gap without."], "structure": {"cell": {"a": 3.924, "c": 8.579}, "sites": [["La", "1a", 0, 0, 0], ["Bi", "1b", 0.5, 0.5, 0.2965], ["Cu", "2c", 0.5, 0, 0.6567], ["O", "2c", 0.5, 0, 0.1614], ["S", "1a", 0, 0, 0.5071], ["S", "1b", 0.5, 0.5, 0.8286]], "relaxed_in": "r²SCAN", "starting_structure": "a calculated one from the Open Quantum Materials Database"}, "values": {"host_band_gap_eV": 1.42, "stable_charges": [1, 0, -1], "transition_levels": [{"charges": "+1/0", "above_valence_band_eV": 0.5, "below_conduction_band_eV": 0.92}, {"charges": "0/-1", "above_valence_band_eV": 0.7, "below_conduction_band_eV": 0.72}], "formation_energy_with_fermi_level_at_valence_band_top_eV": {"+1": 2.73, "0": 3.23, "-1": 3.93}, "formation_energy_with_fermi_level_in_mid_gap_eV": 3.22, "growth_for_these_energies": {"favours_the_defect": "most", "chemical_potentials_from_elements_at_0_K_eV": {"N": -1.03, "S": -0.74}, "in_equilibrium_with": ["elemental Bi", "elemental Cu", "N₂ gas at 1000 K and 1 bar", "solid BiCuOS from OQMD", "solid LaCuOS from the Materials Project", "solid La₂O₂(SO₄) from the Materials Project"]}, "unpaired_electrons": {"+1": 0, "0": 1, "-1": 0}}, "ground_state": {"method": "r²SCAN", "program": "our DFT code", "energy_above_hull_meV_per_atom": 2, "magnetic_order": "none"}, "notes_on_the_results": {"notes": ["Aligned by the mean electrostatic potential, HSE06's valence-band top lies 0.66 eV below r²SCAN's, and its conduction-band bottom 0.01 eV above r²SCAN's, whose gap is 0.75 eV with the supercell's settings. These values leave out spin–orbit coupling, which narrows the ground state's gap by 0.22 eV. Unless it is said below, a deep level stays put while those edges move, so its depth changes by that edge's shift.", "At a charge of −1, it has 4 Cu at 1.89 Å and 1 La at 2.74 Å, where S had 4 Cu at 2.34 Å, and lies 1.2 Å off the site. At a charge of 0, with one unpaired electron and 39% of the atoms' spin on one N, it has 4 Cu at 1.87 to 1.90 Å, where S had 4 Cu at 2.34 Å, and lies 0.8 Å off the site. At a charge of +1, it has 4 Cu at 1.87 to 1.92 Å, where S had 4 Cu at 2.34 Å, and lies 0.7 Å off the site, and one Cu atom has moved 0.7 Å off its site.", "These energies put the crystal 2 meV per atom above its competing phases of other formulas, which is within the functional's error, so it is taken as level with them, which narrows the chemical potentials' range or fixes them.", "The following capture's numbers are only for information, and aren't settled, since its level may in truth be shallow. At a charge of 0 the defect can capture an electron from the conduction-band bottom, which frees 0.72 eV. The atoms then move, by 5.7 amu^½ Å in mass-weighted distance, and give 0.75 eV to phonons, which is more than that, so it gives off no light. Of that relaxation, 0.17 eV is the correction for the cell's size, mostly for the ions' polarisation beyond it. The motion and its forces are only those within the cell. By the forces that set off that motion, the phonons' mean energy is 15 meV, and so the Huang–Rhys factor is 50. The two states' parabolas cross 0.00 eV up, which is the classical barrier to capture without light. Any error in HSE06's gap passes into these energies.", "The level (+1/0) lies inside r²SCAN's own valence band, and would leave the gap if it moved with that edge to HSE06's. The depth of the level (0/−1) is nearly all the valence-band top's move to HSE06's and the size correction, so it may in truth be shallow. The charge 0 is stable by only 0.10 eV, which is within this method's error, so it may not be stable at all. Only the nearest neighbours are listed, so longer bonds may be left out."]}, "run_times": {"this_property": ["Our DFT code, r²SCAN single point, 2 runs (8 atoms): 11 s (64 k-points) and 16 s (294 k-points) on 4 vCPUs (Intel Xeon).", "Our DFT code, HSE06 single point (8 atoms, 128 k-points): 41 s on 16 vCPUs (Intel Xeon).", "Our DFT code, r²SCAN single point with band energies (8 atoms, 128 k-points, bands at 4 k-points): 11 s on 4 vCPUs (Intel Xeon).", "Our DFT code, r²SCAN DFPT Γ-point phonons, permittivity and Born charges with their ground state (8 atoms, 294 k-points, further k-points of its own for the field's response): 53 s on 16 vCPUs (AMD EPYC).", "pydefect, finite-size charge corrections, 10 runs: 2 to 3 s each on 4 vCPUs, summing to 23 s.", "Its runs, timed or not, include those on the perfect crystal, and any on an element, but not those behind its hull of competing phases."]}}